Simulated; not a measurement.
{"property": "capture of carriers at a defect's level", "host": "zinc-blende ZnS", "formula": "ZnS", "space_group": "F-43m", "defect": "a vacancy of S", "symbol": "v_S", "level": "(+2/+1)", "series": ["Capture at the levels of v_S in zinc-blende ZnS", "Capture at the (+2/+1) level of v_S in zinc-blende ZnS, alone and with a neighbouring defect", "Capture at the (+2/+1) level of defects on a site of S in zinc-blende ZnS", "Capture at the (+2/+1) level of a vacancy on an anion's site, in several hosts"], "method": "Every value is calculated by DFT, and not measured, in our plane-wave PAW DFT code. Each is under its method's name: the screened hybrid HSE06; DD-r²SCAN, which is r²SCAN with a share of 1/ε∞ = 0.184 of unscreened exact exchange; the middle-range hybrid HISS; or plain r²SCAN, whose gap is too narrow. The cell has 216 sites, on r²SCAN's lattice, with one mean-value k-point and smooth cutoffs centred on 300 eV (HSE06 and HISS) and 360 eV (DD-r²SCAN and r²SCAN). Each charge's start came from a search of many sites, shapes and spins in r²SCAN and HSE06, on an earlier build. HSE06 relaxed those starts. To find two states that a downhill path joins, one charge's structure is then given the other charge and relaxed. Each method relaxed both states at those spins, and followed each along the line through the minima, with closed shells kept unpolarised. Lower electronic states were searched for at both minima's structures, and not at the other points. The points take a looser SCF tolerance than the default, which moved a test's energy by under 0.2 meV. Where the carrier leaves its orbital on the defect, the difference of the two curves is extended as a straight line. Levels have Kumagai and Oba's correction (Phys. Rev. B 89, 195205), and count from that method's own band edges. The ions beyond the cell are added, as a second vibration that a point charge displaces, to the relaxation energies, Huang–Rhys factors, light, barriers and cross-sections. Cross-sections follow Alkauskas, Yan and Van de Walle (Phys. Rev. B 90, 075202), on each method's anharmonic curves. All take HSE06's electron–phonon coupling with the bands within 26 meV of the edge, uncorrected for the cell's charge, and a point charge's Sommerfeld factor at HSE06's harmonic mean mass. That analysis is by our own code. There is no spin–orbit coupling, dispersion term, vibrational entropy or narrowing of the gap by vibrations.", "lab_check": {"result": "This kind missed most of the marks that were set before it was compared with measurements. Only its levels passed. The figures are HSE06's, mostly for Si, Ge and GaN, and no gate oxide or silicon nitride was checked.", "levels": "Passed in HSE06 and DD-r²SCAN, and missed in the other two. 55 of 57 were found, and missed by 0.13 eV on average (10% of the gap), and by up to 0.67. DD-r²SCAN's missed by 0.13, HISS's by 0.18 and r²SCAN's by 0.28. Differences within a host missed by 0.14 eV, which is 90% of their mean size, though those over 0.2 eV had the right sign in 93% of pairs. The only three in oxides (Ga₂O₃ and ZnO) were all about 0.4 eV too shallow (34 to 71% of their depth). HSE06's gaps of GaN and AlN are 8% too narrow, and the other hybrids' 5 to 16% too wide. Oxides' gaps may be further off.", "relaxation_energies": "Missed. 20 were too large by 0.17 eV on average (53% of the measured mean), as an offset and not a factor, and the other hybrids' were larger still. In GaN about 0.07 eV of that comes from how the measured ones are defined. Changes within a host were good to 28%, and those over 0.1 eV had the right sign in 96% of pairs. Ten phonon energies were 37% too low, largely as they leave out the ions beyond the cell.", "light": "Missed. All 16 energies were too low, by 0.45 eV on average (17%; DD-r²SCAN's missed by 12% and HISS's by 11%) and by up to 1.3 in ZnO, though changes over 0.2 eV within a host all had the right sign. Ten widths in GaN were within 11% on average, but their order was unreliable.", "cross_sections": "Missed badly. 30 of 44 got a value. The 16 that release under three times their relaxation energy were off by a median factor of 10, and by up to 10⁵. The other 14 were off by a median factor of about 6,000, and by up to 10¹⁰ or more, nearly all too low, as were all 7 at attractive centres.", "barriers": "Missed. The cross-sections' own had a value for only 11, which missed by 0.02 eV on average, or as much as their size. Of the 16 classical barriers on the curves, 8 were under 0.1 eV, and the rest were 0.12 to 2.3 eV. So a high barrier or a small cross-section here doesn't show that the real capture is slow."}, "known_error": "A random sample, of 69 levels of 25 defects, was repeated in HSE06 in a cell about twice as large, at one k-point. In gaps over 2 eV the levels moved by 0.3% of the gap on average, the relaxation energies by 1.5% of their mean and the barriers by 5% of theirs. In narrower gaps those were 1.3%, 7% and 27%, the last mostly in a few cases. Cross-sections typically moved under twofold, but at worst by over 10⁵ (in Ge). By the later, fuller set of those repeats, about one in nine distances between the minima, and one in seven Huang–Rhys factors, moved by 10% or more. Searching 26 crossings in all coordinates changed their barriers by about 20% of their mean, and lowered 5 by over 0.1 eV. In a small cell, VASP's HSE06 repeated 172 sums of the two relaxation energies to 0.3% of their mean in the wider gaps, and to 0.5% in the narrower. In one more it ended in another electronic state, and was 55% higher. A barrier that rests on an extended curve is rough. Searching 61 defects again, with three times the random moves, found a lower state at 7 of their 183 stable charges (4%).", "definitions": "Q is the mass-weighted distance along the straight line from the higher charge's minimum (x = 0) to the lower's (x = 1). A charge's relaxation energy is its energy at the other's structure above its own minimum. Its phonon energy is from the cell's curvature along Q about that minimum, and its Huang–Rhys factor counts the phonons in its relaxation. A barrier on the curves is the least classical energy at which the two states meet, with the carrier at its band's edge. Tunnelling or a crossing off the line can make a real activation energy far lower, and a repulsive centre's field adds to it. Marcus's is (released − λ)²/4λ, for the mean relaxation energy λ, where the two are within twofold. A capture is inverted if it releases more than the final charge's relaxation energy. Light's energies are vertical ones, between the level and that band's edge. They're given where they lie in the gap and both charges keep the carrier on the defect, and don't show that it glows. A width is at half height, for a Gaussian. It takes one vibration along the line for all those in the cell, and so is narrower than they would give wherever soft and stiff ones both take part. A cross-section is for direct capture by many phonons alone, into one final structure, and is the coefficient over √(3kT/m), with the density-of-states mass. It leaves out capture through excited or hydrogen-like states, other vibrations, Auger capture and light, so a real one can be far larger. The carrier is taken to be in its band, though many oxides trap holes by themselves. A host's atom between the sites, with an empty site beside it, has sometimes just swung aside by about 1 Å, with its bonds whole. A small v is a vacancy.", "notes_with_values_in_HSE06_unless_they_name_another_method": ["Some of these results are doubtful; see the notes after them."], "band_gap_eV": {"HSE06": 3.38, "DD-r²SCAN": 3.94, "HISS": 3.92, "r²SCAN": 2.71}, "level_above_valence_band_eV": {"HSE06": 2.04, "DD-r²SCAN": 2.3, "HISS": 2.43, "r²SCAN": 1.59}, "distance_between_the_minima_u½Å": {"HSE06": 7.41, "DD-r²SCAN": 7.25, "HISS": 6.9, "r²SCAN": 7.22}, "longest_move_of_an_atom_Å": {"HSE06": 0.45, "DD-r²SCAN": 0.44, "HISS": 0.42, "r²SCAN": 0.45}, "part_of_each_relaxation_energy_from_ions_beyond_the_cell_eV": 0.08, "states": [{"charge": 2, "net_spin_μB": 0, "structure_in_HSE06": "A 4-fold site of S is empty.", "relaxation_energy_eV": {"HSE06": 1.11, "DD-r²SCAN": 1.1, "HISS": 1.09, "r²SCAN": 1.02}, "phonon_energy_meV": {"HSE06": 12, "DD-r²SCAN": 12, "HISS": 13, "r²SCAN": 12}, "Huang_Rhys_factor": {"HSE06": 87.0, "DD-r²SCAN": 84.0, "HISS": 80.0, "r²SCAN": 80.0}}, {"charge": 1, "net_spin_μB": 1, "structure_in_HSE06": "A 4-fold site of S is empty.", "relaxation_energy_eV": {"HSE06": 0.94, "DD-r²SCAN": 0.94, "HISS": 0.92, "r²SCAN": 0.86}, "phonon_energy_meV": {"HSE06": 12, "DD-r²SCAN": 13, "HISS": 13, "r²SCAN": 12}, "Huang_Rhys_factor": {"HSE06": 71.0, "DD-r²SCAN": 70.0, "HISS": 66.0, "r²SCAN": 66.0}}], "electron_capture": {"reaction": "v_S(+2) + e⁻ → v_S(+1)", "centre": "attractive", "energy_released_eV": {"HSE06": 1.34, "DD-r²SCAN": 1.64, "HISS": 1.49, "r²SCAN": 1.12}, "barrier_rests_on_an_extended_curve_in": "HSE06, DD-r²SCAN and r²SCAN", "barrier_on_the_curves_eV": {"HSE06": 0.06, "r²SCAN": 0.03}, "Marcus's_barrier_eV": {"HSE06": 0.02, "DD-r²SCAN": 0.09, "HISS": 0.06, "r²SCAN": 0.01}, "emitted_light_eV": {"HSE06": 0.4, "DD-r²SCAN": 0.69, "HISS": 0.57, "r²SCAN": 0.26}, "its_width_at_0_K_eV": {"HSE06": 0.24, "DD-r²SCAN": 0.25, "HISS": 0.25}, "absorbed_light_that_frees_the_carrier_eV": {"HSE06": 2.44, "DD-r²SCAN": 2.74, "HISS": 2.58, "r²SCAN": 2.14}, "doubts_on_the_cross_section": "A value over 2.2e-13 cm² passes what s-wave scattering allows at 300 K, so it only shows that the capture is very fast.", "direct_multiphonon_cross_section_at_300_K_cm²": {"HSE06": 6.8e-13, "DD-r²SCAN": 1.8e-14, "HISS": 3.7e-14, "r²SCAN": 1.8e-12}, "its_range_among_the_hybrids_in_decades": 1.6, "in_HSE06": {"coupling_eV_per_u½Å": 0.036, "coupling_taken_at": "v_S(+1)", "Sommerfeld_factor_at_300_K": 17.0, "coefficient_at_300_K_cm³_per_s": 1.8e-05, "cross_section_cm²": {"150 K": 3.7e-13, "450 K": 7.4e-13}, "its_activation_energy_near_300_K_eV": 0.01}}, "hole_capture": {"reaction": "v_S(+1) + h⁺ → v_S(+2)", "centre": "repulsive", "energy_released_eV": {"HSE06": 2.04, "DD-r²SCAN": 2.3, "HISS": 2.43, "r²SCAN": 1.59}, "barrier_rests_on_an_extended_curve_in": "HSE06", "barrier_on_the_curves_eV": {"r²SCAN": 0.08}, "Marcus's_barrier_eV": {"HSE06": 0.25, "DD-r²SCAN": 0.4, "HISS": 0.51, "r²SCAN": 0.11}, "emitted_light_eV": {"HSE06": 0.93, "DD-r²SCAN": 1.2, "HISS": 1.34, "r²SCAN": 0.57}, "its_width_at_0_K_eV": {"HSE06": 0.31, "DD-r²SCAN": 0.31, "HISS": 0.32, "r²SCAN": 0.29}, "absorbed_light_that_frees_the_carrier_eV": {"HSE06": 2.98, "DD-r²SCAN": 3.24, "HISS": 3.35, "r²SCAN": 2.45}, "doubts_on_the_cross_section": "The coupling along the line is very weak, as it is where symmetry forbids it, so other vibrations, or a band just past the edge, may carry the capture.", "direct_multiphonon_cross_section_at_300_K_cm²": {"HSE06": 5e-24, "DD-r²SCAN": "under 1e-24", "HISS": "under 1e-24", "r²SCAN": 1.7e-22}, "in_HSE06": {"coupling_eV_per_u½Å": 0.0002, "coupling_taken_at": "v_S(+1)", "Sommerfeld_factor_at_300_K": 0.0049, "coefficient_at_300_K_cm³_per_s": 5.7e-17, "cross_section_cm²": {"150 K": "under 1e-24", "450 K": 8e-23}, "its_activation_energy_near_300_K_eV": 0.2}}, "agreement_between_methods": {"the_level_lies": {"in the gap's upper half": "HSE06, DD-r²SCAN, HISS and r²SCAN"}, "the_lower_barrier_on_the_curves_is": {"the electron's": "HSE06, DD-r²SCAN, HISS and r²SCAN"}, "the_electron's_capture_is": {"inverted": "HSE06, DD-r²SCAN, HISS and r²SCAN"}, "the_hole's_capture_is": {"inverted": "HSE06, DD-r²SCAN, HISS and r²SCAN"}, "range_of_λ_among_the_hybrids_as_percent_of_its_mean": 2}, "atoms_in_HSE06": {"orbital_that_takes_the_carrier": "By Löwdin's projections at x = 0.5 and one k-point, which can make like atoms differ, it has 19% on Zn2 (mostly p), 19% on Zn3 (mostly p), 19% on Zn1 (mostly p) and 18% on Zn4 (mostly p), and 2% on the half of the atoms that is furthest from the defect.", "bonds_and_near_distances_that_change_most_Å_from_+2_to_+1": ["Zn2–Zn3 4.760 → 4.035", "Zn2–Zn1 4.759 → 4.038", "Zn2–Zn4 4.761 → 4.043", "Zn2–S3 2.248 → 2.291", "Zn2–S1 2.248 → 2.291", "Zn2–S5 2.248 → 2.291", "S2–Zn3 2.248 → 2.290", "Zn1–S4 2.248 → 2.289", "S6–Zn3 2.248 → 2.290"], "shortest_distances_between_a_vacancy's_neighbours_Å": ["Zn–Zn 4.76 → 4.04 (3.81 in the perfect crystal)", "Zn–Zn 4.76 → 4.04 (3.81 in the perfect crystal)", "Zn–Zn 4.76 → 4.04 (3.81 in the perfect crystal)", "Zn–Zn 4.76 → 4.05 (3.81 in the perfect crystal)", "Zn–Zn 4.76 → 4.05 (3.81 in the perfect crystal)", "Zn–Zn 4.76 → 4.05 (3.81 in the perfect crystal)"], "columns": "atom | place at x = 0, in Å from the defect's middle | move to x = 1, in Å | moments at x = 0 and 1, in μB", "nearest_atoms": ["Zn1 | 1.68 1.68 -1.68 | -0.25 -0.25 0.25 | 0.00 0.16", "Zn2 | -1.68 -1.68 -1.68 | 0.26 0.26 0.26 | 0.00 0.16", "Zn3 | 1.68 -1.68 1.68 | -0.26 0.25 -0.26 | 0.00 0.16", "Zn4 | -1.68 1.68 1.68 | 0.25 -0.25 -0.25 | 0.00 0.16", "S1 | -2.71 0.03 -2.71 | 0.03 -0.01 0.03 | 0.00 0.02", "S2 | 2.71 0.03 2.71 | -0.03 -0.01 -0.03 | 0.00 0.02", "S3 | -2.71 -2.71 0.03 | 0.03 0.03 -0.01 | 0.00 0.02", "S4 | -0.03 2.71 -2.71 | 0.01 -0.03 0.03 | 0.00 0.02", "S5 | 0.03 -2.71 -2.71 | -0.01 0.03 0.03 | 0.00 0.02", "S6 | -0.03 -2.71 2.71 | 0.01 0.03 -0.03 | 0.00 0.02"]}, "curves_in_HSE06": {"columns": "x | Q in u½Å | the cell's energy in eV above its own minimum, of v_S(+2) | of v_S(+1). Brackets mark a point that the curve leaves out, as one charge's electrons are changing their state there or before it, and a dash one that wasn't obtained.", "points": ["-1.68 | -12.45 | 2.598 | –", "-1.23 | -9.11 | 1.399 | –", "-0.80 | -5.91 | 0.595 | –", "-0.38 | -2.78 | 0.134 | (1.321)", "0.00 | 0.00 | 0.000 | 0.856", "0.25 | 1.85 | 0.060 | 0.507", "0.50 | 3.71 | 0.247 | 0.235", "0.75 | 5.56 | 0.567 | 0.061", "1.00 | 7.41 | 1.023 | 0.000", "1.38 | 10.23 | 1.971 | 0.156", "1.74 | 12.90 | (3.069) | 0.608", "2.12 | 15.69 | (3.975) | 1.371", "2.58 | 19.13 | – | (2.008)"]}, "host_crystal": {"primitive_cell_Å": ["2.6951 -2.6951 0.0000", "-2.6951 0.0000 -2.6951", "2.6951 2.6951 0.0000"], "supercell_matrix": [[-3, 0, 3], [-3, 0, -3], [-3, -6, -3]], "nearest_image_Å": 16.2, "means_over_directions_in_r²SCAN": {"optical_permittivity": 5.43, "static_permittivity": 8.53, "mean_longitudinal_optical_phonon_meV": 42}, "masses_of_one_band_and_valley_in_HSE06": {"electron": {"density_of_states": 0.2, "harmonic_mean": 0.2}, "hole": {"density_of_states": 1.0, "harmonic_mean": 0.39}}}, "notes_on_the_results": {"notes_with_values_in_HSE06_unless_they_name_another_method": ["v_S(+1) is never the lowest charge (a negative U), by at least 0.41 eV: +2 and 0 are equal at 1.63 eV from the valence band's edge."]}, "run_times": ["HSE06 relaxation and search for lower electronic states in our DFT code, 3 runs (215 atoms): 29 to 46 s each on one H100.", "HSE06 in our DFT code: both charges' relaxations, the points of both curves, and the searches for lower electronic states (215 atoms): 193 s on one H100.", "HSE06 relaxation of the perfect supercell, and band edges in the primitive cell, in our DFT code (216 atoms): 21 s on one H200.", "HSE06 electron–phonon couplings with the band edges in our DFT code (215 atoms): 168 s on one H100.", "DD-r²SCAN in our DFT code: both charges' relaxations, the points of both curves, and the searches for lower electronic states (215 atoms): 272 s on one H100.", "DD-r²SCAN relaxation of the perfect supercell, and band edges in the primitive cell, in our DFT code (216 atoms): 14 s on one H200.", "HISS in our DFT code: both charges' relaxations, the points of both curves, and the searches for lower electronic states (215 atoms): 222 s on one H100.", "HISS relaxation of the perfect supercell, and band edges in the primitive cell, in our DFT code (216 atoms): 30 s on one H200.", "r²SCAN in our DFT code: both charges' relaxations, the points of both curves, and the searches for lower electronic states (215 atoms): 948 s on 32 vCPUs (AMD EPYC).", "r²SCAN relaxation of the perfect supercell, and band edges in the primitive cell, in our DFT code (216 atoms): 44 s on 32 vCPUs (Intel Xeon)."]}